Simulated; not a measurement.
{"formula": "Ca3Cu2Ag4", "space_group": "C2/m", "property": "electric field gradients and quadrupole couplings", "method": {"name": "r²SCAN", "program": "dft", "known_error": "In our tests on 74 crystals, 83 quadrupole couplings of various elements lay typically 10% from the measured ones, and within 25% four times in five, though small ones can be far off."}, "notes": ["The gradients are for atoms at rest. Vzz is the tensor's principal value of largest size. A coupling is the size of eQVzz/h, for the isotope's tabulated quadrupole moment Q (Stone, IAEA, INDC(NDS)-0833, 2021). A site's number counts its element's sites in the structure's order."], "caution": "Some of these results are doubtful; see the notes after them.", "values": {"sites": {"Ca1": {"Vzz_1e21_V_per_m2": 0.7, "asymmetry": 0.93, "isotope": "43Ca", "quadrupole_coupling_size_MHz": 0.695, "highest_NQR_line_MHz": 0.135}, "Ca2": {"Vzz_1e21_V_per_m2": 0.74, "asymmetry": 0.89, "isotope": "43Ca", "quadrupole_coupling_size_MHz": 0.735, "highest_NQR_line_MHz": 0.144}, "Cu": {"Vzz_1e21_V_per_m2": 3.76, "asymmetry": 0.19, "Vzz_axis": "at 87° to its shortest bond (to Ag)", "isotope": "63Cu", "quadrupole_coupling_size_MHz": 20.0, "highest_NQR_line_MHz": 10.1}, "Ag1": {"Vzz_1e21_V_per_m2": 5.13, "asymmetry": 0.53}, "Ag2": {"Vzz_1e21_V_per_m2": -4.68, "asymmetry": 0.5}}}, "structure": {"cell": {"a": 10.652, "b": 4.488, "c": 8.86, "beta": 113.06}, "sites": [["Ca", "2a", 0, 0, 0], ["Ca", "4i", 0.317, 0, 0.3591], ["Cu", "4i", 0.4176, 0, 0.7422], ["Ag", "4i", 0.0198, 0, 0.3548], ["Ag", "4i", 0.2716, 0, 0.9199]], "relaxed_in": "r²SCAN", "starting_structure": "a calculated one from the Alexandria database"}, "ground_state": {"method": "r²SCAN", "program": "dft", "energy_above_hull_meV_per_atom": 67, "magnetic_order": "none"}, "notes_on_the_results": {"notes": ["By Löwdin's projections, Cu's d orbitals hold 9.82 electrons, and dxy + dx²−y² − (dxz + dyz)/2 − dz² is −0.02, with z along the axis of Vzz. These counts move charge from anions to cations, so they compare only between sites with like neighbours, and to about 0.03 electron. A positive imbalance makes Vzz more positive, but uneven p orbitals, which aren't counted, often outweigh it.", "At Ca1, Ca2, Ag1 and Ag2, a coarser mesh of k-points may change the gradient by up to a quarter, or by 0.04 × 10²¹ V/m² where it is small.", "Where the asymmetry is near 1, Vzz's sign and axis say little."]}, "run_times": {"this_property": ["r²SCAN single point with electric field gradients, 2 runs (9 atoms): 25 s (980 k-points) and 42 s (2,268 k-points) on 16 vCPUs (AMD EPYC).", "r²SCAN single point (9 atoms, 480 k-points): 16 s on 16 vCPUs (AMD EPYC).", "Together these used 22 vCPU-minutes."]}}